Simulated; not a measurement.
{"formula": "CaCrZr2N4", "space_group": "Cmcm", "property": "magnetic ground state among collinear orders", "method": {"name": "r²SCAN", "program": "dft", "known_error": "On metals of V to Ni other than oxides and halides in our tests, it told rightly whether a magnet has a net moment or is an antiferromagnet in 82 of 96, made strong magnets' net moments 14% too large on average, and gave moments to 13 of 22 that have no magnetic order. Its competing phases and elements may have used any of our builds. Put on one zero, their energies agreed within 0.13 meV per atom in nine of ten, but about one magnetic run in fifty ended in another state."}, "notes": ["The moments are spins alone, and a site's is that within a sphere whose radius is about 0.4 of its atom's shortest bond.", "A label such as N2 counts that element's sites, in the structure's order.", "Plain r²SCAN's moments in the antiferromagnetic metals that we tested were about right where the measured ones are large, but 1 to 2 μB too high where those are about 2 μB or less. Plain r²SCAN also gives moments, small or large, to many metals that have no magnetic order."], "caution": "Some of these results are doubtful; see the notes after them.", "values": {"magnetic_order": "antiferromagnetic", "kind_of_order_is_decided_in_this_method": true, "net_moment_μB_per_formula_unit": 0.0, "site_moments_μB": {"Cr": [1.75, -1.75], "N2": [0.06, -0.06]}, "list_of_orders": [{"order": "the ground state's order (spins opposed in none of the Cr–Cr pairs at 3.23 Å, none at 5.80 Å and all at 6.14 Å)", "energy_meV_per_magnetic_atom": -89}, {"order": "spins opposed in none of the Cr–Cr pairs at 3.23 Å, all at 5.80 Å and all at 6.14 Å", "energy_meV_per_magnetic_atom": -87}, {"order": "spins opposed in half of the Cr–Cr pairs at 3.23 Å, 1/4 at 5.80 Å and 3/4 at 6.14 Å", "energy_meV_per_magnetic_atom": -63}, {"order": "spins opposed in half of the Cr–Cr pairs at 3.23 Å, 3/4 at 5.80 Å and 3/4 at 6.14 Å", "energy_meV_per_magnetic_atom": -61}, {"order": "spins opposed in all of the Cr–Cr pairs at 3.23 Å, half at 5.80 Å and half at 6.14 Å", "energy_meV_per_magnetic_atom": -1.5}, {"order": "parallel spins", "energy_meV_per_magnetic_atom": 0}]}, "structure": {"cell": {"a": 3.234, "b": 11.148, "c": 11.208}, "sites": [["Ca", "4c", 0, 0.101, 0.25], ["Cr", "4c", 0, 0.8338, 0.25], ["Zr", "8f", 0, 0.3696, 0.0428], ["N", "4a", 0, 0, 0], ["N", "4c", 0, 0.4264, 0.25], ["N", "8f", 0, 0.2656, 0.616]], "relaxed_in": "r²SCAN", "starting_structure": "a calculated one from the Alexandria database"}, "ground_state": {"method": "r²SCAN", "program": "dft", "energy_above_hull_meV_per_atom": 139}, "notes_on_the_results": {"notes": ["By their coarse meshes of k-points, the list's energies can be several meV off.", "Spins are parallel out to 5.80 Å, and opposed in all of the Cr–Cr pairs at 6.12 Å and in none at 6.47 Å. The spins form alternating (001) layers, 5.6 Å apart.", "This is the lowest state found from 17 collinear starts. The list's distances and energies, per Cr, are from rougher runs with fewer k-points, on the structure relaxed from parallel spins. With the two compared states relaxed and with the full k-points, this state lies 96 meV per Cr below parallel spins. The list leaves out further states, from −47 up.", "Without a U, r²SCAN may turn an insulating nitride with moments into a metal: in our tests HSE06 opened a gap of over 0.3 eV in 12 of 40 such metals."]}}